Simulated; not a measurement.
{"material": "A free film of wurtzite (P6₃mc) ZnO with (10-10) faces, 6 layers of cations thick, in a 2×1 cell, at its crystal's own lattice, with 2 × (O replaced by NH) on each face of the cell", "series": ["A free film of wurtzite (P6₃mc) ZnO with (10-10) faces, 6 layers of cations thick, in a 2×1 cell, at its crystal's own lattice, with both faces ended alike. What changes is the ending."], "method": "Plane-wave PAW DFT in VASP 6.6.1, with static nuclei and a 600 eV cutoff, on a neutral periodic film of Zn24O20N4H4 with 14 Å of vacuum and a dipole correction. It was cut from the crystal's r²SCAN+rVV10 structure (indexed on a cell of 3.231, 3.231 and 5.200 Å at 90.0°, 90.0° and 120.0°), with a face of 6.461 × 5.200 Å at 90.0°. Energies are on a 3×2 k-mesh that is shifted off Γ. Levels are on a 3×4 one with Γ, which can miss a band's edge, and so are HSE06's energies, as differences from r²SCAN+rVV10's. One-shot HSE06 is HSE06's energy and levels on r²SCAN+rVV10's orbitals, without self-consistency. There is no vibrational energy, substrate or electrode. The learned potential PET-MAD, with an electrostatic term of ours, relaxed 692 arrangements of a face on 2 cuts of the crystal, with the inside held, and then 21 whole films. With its steps, r²SCAN+rVV10 relaxed 1 structure. No larger cell was searched, and no other phase unless the film fell into it. Its cations were cut only as they can be in the face's smallest cell. Every atom was free, with no symmetry. The other functionals' values are single points on that structure and on its crystal's. By our own marks, a film keeps its phase if at most a twentieth of its middle layers' bonds break, as few are new, and as vectors they lie within 0.28 Å of the crystal's on average. A bond that moves by over 1.2 Å counts as broken.", "known_errors": ["We have no measured energy for this sort of ending.", "The crystals' ionisation energies in HSE06, one-shot or self-consistent, against 9 from photoemission on oxides and GaN: 7% off on average (our mark is 10%), and 3 are too large in size; the changes between them are 71% off (mark 50%), and 24 of 27 go the right way. This missed our marks.", "A search with twice the effort, from another seed, found a lower form, by over 0.02 J/m², in 3 of 34 films with an ending or moved ions that keep their phase. The largest gain was 0.09 J/m², or 8% of their mean surface energy.", "The records give the forms so found, but a film with no such start may have missed as much.", "With hydrogen on the faces, the levels depend on which of several nearly tied arrangements is lowest. In 33 of our first 94 watered films with several forms, those within 0.1 eV of each other differed by over 0.5 eV in the vacuum's step, and by up to 1.9 eV, or 30% of an ionisation energy.", "In PBEsol, Quantum ESPRESSO's energies for each area differ from VASP's by 1.1% on average, in 82 of our bare films.", "On average over the 27 of our bare ZnO films that had both, one-shot HSE06 differs from self-consistent HSE06 by 0.4% in the energy for each area, +0.32 eV (+5.0%) in the ionisation energy and +0.09 eV (+3.4%) in the gap."], "doubts": ["Some of these results are doubtful; see the notes after them."], "thickness_at_the_crystal's_density_nm": 1.68, "r²SCAN+rVV10_phase": "Of the 48 bonds that its middle has as cut, it has broken 0, and it has made 0 new. As vectors they lie 0.04 Å from the crystal's. The coordination there is 4.0. So it keeps its phase.", "energies": {"about": "The film's energy over that of its crystal and the gases, for the area of its two faces, so it's their mean. The cell takes up 4 NH3 and gives off 4 H2O, as free molecules at 0 K.", "surface_energy_J_per_m2": {"r²SCAN+rVV10": 1.751, "r²SCAN": 1.608, "PBEsol": 1.348, "LDA": 1.448, "one-shot HSE06": 1.454, "spread_as_percent_of_the_main_value": 23}, "the_compound's_usual_phase": "wurtzite (P6₃mc)", "the_film's_energy_over_that_phase's_crystal_and_the_gases_meV_per_cation": {"r²SCAN+rVV10": 306.0, "r²SCAN": 280.9, "PBEsol": 235.5, "LDA": 253.1, "one-shot HSE06": 254.1}, "coverage": "5.95 × (O replaced by NH) per nm²", "energy_of_the_change_from_the_bare_film_eV": {"for": "each (O replaced by NH)", "r²SCAN+rVV10": 0.481, "r²SCAN": 0.514, "PBEsol": 0.365, "LDA": 0.33, "one-shot HSE06": 0.467, "methods_agree_on_the_sign": "yes"}}, "r²SCAN+rVV10_stress": {"about": "The film's stress beyond its crystal's, as the mean of its two faces. It's positive where a face would shrink, and x is along the cell's first axis.", "surface_stress_N_per_m": {"xx": -2.27, "yy": -1.67, "xy": -0.01}}, "r²SCAN+rVV10_polarisation": {"cations'_mean_shift_against_the_anions_along_x_y_and_the_normal_A": {"in_the_crystal": [0.0, 0.624, 0.0], "in_the_film's_middle": [0.0, 0.627, 0.0]}, "about_that_shift": "The film's is the crystal's, plus the mean change in each middle cation's offset from the centre of the 5 anions that are its nearest in the unstrained crystal.", "that_shift_in_the_middle_along_the_crystal's_as_percent_of_it": 100}, "levels_eV": {"the_top's_vacuum_over_the_bottom's": {"r²SCAN+rVV10": 0.0, "r²SCAN": 0.0, "PBEsol": 0.0, "LDA": 0.0}, "a_triplet's_energy_over_this_state_in_r²SCAN+rVV10": "about 1.8. "}, "r²SCAN+rVV10_structure": {"about": "Coordinations are Hoppe's effective ones, with their weighted bond lengths. An anion's charge is Bader's, with its hydrogens'. A face's anions are those down to 1.2 Å under its outer layer of cations.", "space_group_within_0.05_A": "Pmc2_1", "its_cut_leaves_two_like_faces": true, "the_crystal": {"coordination": 4.0, "bond_A": 1.969, "bader_charge_e": 1.27, "anions": ["4 O on 4 cations at 1.97 Å, -1.27 e"]}, "layers_of_cations_from_the_top": {"coordination": [3.4, 4.0, 4.0, 4.0, 4.0, 3.4], "bond_A": [1.944, 1.969, 1.969, 1.969, 1.969, 1.944], "bader_charge_e": [1.16, 1.26, 1.27, 1.27, 1.26, 1.16]}, "spacings_between_them_A": [2.721, 2.784, 2.788, 2.784, 2.722], "their_changes_from_the_crystal's_percent": [-2.7, -0.5, -0.4, -0.5, -2.7], "each_face's_anions_and_any_foreign_ones_inside": {"top": ["2 NH on 3 cations at 1.93 Å, -1.04 e", "2 O on 4 cations at 1.95 Å, -1.26 e"], "bottom": ["2 NH on 3 cations at 1.93 Å, -1.04 e", "2 O on 4 cations at 1.95 Å, -1.26 e"]}, "cell_A": [[6.461, 0.0, 0.0], [0.0, 5.2, 0.0], [0.0, 0.0, 31.2]], "fractional_positions": {"H": "0.4972 0.9148 0.7750; 0.9972 0.9148 0.7750; 0.9974 0.4154 0.2250; 0.4975 0.4154 0.2250", "N": "0.4971 0.8793 0.7430; 0.9970 0.8793 0.7430; 0.4973 0.3798 0.2570; 0.9973 0.3798 0.2570", "Zn": "0.9970 0.5274 0.7281; 0.4970 0.5274 0.7281; 0.2470 0.9954 0.7142; 0.7470 0.9954 0.7142; 0.2476 0.5000 0.6464; 0.7476 0.5000 0.6464; 0.9977 0.9954 0.6215; 0.4977 0.9954 0.6215; 0.4979 0.4978 0.5583; 0.9979 0.4978 0.5583; 0.2480 0.9966 0.5311; 0.7480 0.9965 0.5311; 0.2480 0.4963 0.4690; 0.7480 0.4963 0.4690; 0.4980 0.9974 0.4417; 0.9980 0.9974 0.4417; 0.9978 0.4953 0.3786; 0.4978 0.4953 0.3786; 0.7477 0.0003 0.3537; 0.2477 0.0004 0.3537; 0.7473 0.4958 0.2858; 0.2473 0.4958 0.2858; 0.4974 0.0280 0.2719; 0.9974 0.0280 0.2719", "O": "0.2470 0.3738 0.7066; 0.7470 0.3738 0.7066; 0.2477 0.8774 0.6515; 0.7477 0.8774 0.6515; 0.4976 0.3754 0.6180; 0.9976 0.3754 0.6180; 0.9980 0.8770 0.5610; 0.4980 0.8770 0.5610; 0.2479 0.3763 0.5289; 0.7479 0.3762 0.5289; 0.2480 0.8761 0.4712; 0.7480 0.8761 0.4712; 0.9980 0.3768 0.4390; 0.4980 0.3768 0.4390; 0.9978 0.8754 0.3820; 0.4977 0.8754 0.3820; 0.7478 0.3777 0.3485; 0.2478 0.3777 0.3485; 0.7474 0.8742 0.2934; 0.2474 0.8742 0.2934"}}, "notes_on_the_results": {"doubts": ["The gap of the film is only 0.20 eV in r²SCAN+rVV10, so electrons may have moved between its faces or into empty states. Its k-mesh is then too coarse, so its energies and the vacuum's step are unsure, and no band edge is given."]}, "run_times": ["a crystal's r²SCAN+rVV10 relaxation in VASP, with steps from PET-MAD (4 atoms): 283 s on 8 vCPUs (AMD EPYC).", "a search of the faces with the learned potential PET-MAD, 7 runs (24 to 52 atoms): 105 to 250 s each on 16 vCPUs (AMD EPYC, Intel Xeon).", "a film's r²SCAN+rVV10 relaxation in VASP, with steps from PET-MAD, 2 runs (24 atoms): 346 to 435 s each on 16 vCPUs (Intel Xeon).", "a film's r²SCAN+rVV10 relaxation in VASP, with steps from PET-MAD (52 atoms): 806 s on 32 vCPUs (AMD EPYC).", "relaxations with the learned potential PET-MAD, 3 runs (24 to 52 atoms): 14 to 39 s each on 8 vCPUs (AMD EPYC).", "a film's single points in VASP, in r²SCAN+rVV10, r²SCAN, PBEsol and the LDA, with Bader's charges by critic2 (52 atoms): 1,512 s on 32 vCPUs (AMD EPYC).", "a film's r²SCAN+rVV10 single point in VASP, as a triplet (52 atoms): 1,917 s on 32 vCPUs (AMD EPYC).", "a film's one-shot HSE06 single point in VASP, after one in r²SCAN+rVV10 (52 atoms): 2,430 s on 32 vCPUs (AMD EPYC).", "a crystal's single points in VASP, in r²SCAN+rVV10, r²SCAN, PBEsol and the LDA, with Bader's charges by critic2, 3 runs (4 to 8 atoms): 141 to 281 s each on 8 vCPUs (AMD EPYC, Intel Xeon).", "a crystal's one-shot HSE06 single point in VASP, after one in r²SCAN+rVV10 (8 atoms): 327 s on 16 vCPUs (AMD EPYC).", "a crystal's one-shot HSE06 single point in VASP, after one in r²SCAN+rVV10, 2 runs (4 atoms): 348 to 370 s each on 8 vCPUs (AMD EPYC).", "a film's single points in VASP, in r²SCAN+rVV10, r²SCAN, PBEsol and the LDA, with Bader's charges by critic2 (24 atoms): 473 s on 16 vCPUs (AMD EPYC).", "a film's r²SCAN+rVV10 single point in VASP, as a triplet (24 atoms): 485 s on 16 vCPUs (Intel Xeon).", "a film's one-shot HSE06 single point in VASP, after one in r²SCAN+rVV10 (24 atoms): 803 s on 16 vCPUs (AMD EPYC).", "a molecule's r²SCAN+rVV10 relaxation in VASP, and its single points in the other functionals, 2 runs (3 to 4 atoms): 344 to 457 s each on 16 vCPUs (AMD EPYC, Intel Xeon)."]}